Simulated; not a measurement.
{"formula": "BaS", "space_group": "Fm-3m", "property": "point defect", "of": {"defect": "F on S's site"}, "method": {"name": "r²SCAN+rVV10 supercell at one k-point, searched from several starting structures in PBEsol, corrected for its size, and set against HSE06's band edges", "program": "VASP 6.6.1, with our DFT code for the band edges and the permittivity, and pydefect 0.10.1 for the correction"}, "notes": ["Charges from +1 to −1 were calculated, in a supercell of 54 atoms whose images lie 13.6 Å apart. There, at one mean-value k-point, away from Γ, VASP relaxed ten defect structures with PBEsol, and then, with r²SCAN+rVV10, the best at each charge that the defect held. A relaxation stops, often at its first step in the second functional, once it is predicted to gain under 4 meV more in the first or 8 meV in the second, and that gain is counted. One that runs out of steps may have up to 50 meV left. The size correction (after Kumagai and Oba) uses a static permittivity of 12.7.", "The remaining notes are on the crystal's structure and ground state.", "The gap in r²SCAN+rVV10 is typically 20 to 30% too narrow, by our tests."], "caution": "Some of these results are doubtful; see the notes after them.", "structure": {"cell": {"a": 6.392}, "sites": [["Ba", "4a", 0, 0, 0], ["S", "4b", 0.5, 0.5, 0.5]], "relaxed_in": "r²SCAN+rVV10", "starting_structure": "a measured one from the Crystallography Open Database"}, "values": {"host_band_gap_eV": 3.12, "stable_charges": [1, 0], "transition_levels": [{"charges": "+1/0", "above_valence_band_eV": 3.08, "below_conduction_band_eV": 0.04, "kind": "shallow donor"}], "formation_energy_with_fermi_level_at_valence_band_top_eV": {"+1": -2.25, "0": 0.83}, "formation_energy_with_fermi_level_in_mid_gap_eV": -0.69, "growth_for_these_energies": {"favours_the_defect": "most", "chemical_potentials_from_elements_at_0_K_eV": {"F": -6.33, "S": -4.9}, "in_equilibrium_with": ["elemental Ba", "solid BaF₂ from the Materials Project"]}}, "ground_state": {"method": "r²SCAN+rVV10", "program": "our DFT code", "energy_above_hull_meV_per_atom": 0, "magnetic_order": "none"}, "notes_on_the_results": {"notes": ["Aligned by the mean electrostatic potential, HSE06's valence-band top lies 0.40 eV below r²SCAN+rVV10's, and its conduction-band bottom 0.31 eV above r²SCAN+rVV10's, whose gap is 2.41 eV with the supercell's settings. Unless it is said below, a deep level stays put while those edges move, so its depth changes by that edge's shift.", "The level (+1/0) is shallow: no deeper state of its electron was found by a search that began in PBEsol, and a hydrogen-like model with a calculated band mass of 0.42 free-electron masses binds it by roughly 0.035 eV.", "At a charge of +1, it has 3 Ba at 2.81 Å, where S had 6 Ba at 3.20 Å (of which 3 Ba are now 3.65 Å away), and lies 0.6 Å off the site.", "At a charge of −1 the extra electrons spread widely from each of the search's usual starting structures that settled in PBEsol, whose conduction band lies too low. So three distorted starting structures were relaxed again at a k-point where that band lies 0.26 eV higher. None gave a settled structure with those electrons localised in the gap. A DX centre isn't ruled out.", "F₂ is taken as no richer than at 1000 K and 1 bar, and all else is at 0 K. With the Fermi level less than 2.25 eV above the valence-band top its energy is below zero, so it would form until it had pushed the Fermi level back.", "Only the nearest neighbours are listed, so longer bonds may be left out. HSE06 often makes so wide a gap too narrow, by a few tenths of an eV or, in the widest, by over 2 eV, so levels may lie further from one edge or both than is given, and one just inside the true gap may be missed. The edges' error also passes into the formation energies of charged states, and of those with a shallow or localised carrier."], "on_the_method": {"known_error": "Twenty donors' levels were 0.15 eV from measured ones on average, but the seven deeper than 0.1 eV were 0.4 off and the worst 1.4; formation energies were 0.5 eV off for Schottky and Frenkel pairs, nearly all in halides, and a like calculation of neutral oxygen vacancies was 0.8 eV off."}}, "run_times": {"this_property": ["Our DFT code, r²SCAN single point, 2 runs (2 atoms): 4 s (5×5×5 k-mesh) and 4 s (8×8×8 k-mesh) on 4 vCPUs (AMD EPYC).", "Our DFT code, r²SCAN single point with band energies, 3 runs (2 atoms, 5×5×5 k-mesh): from 3 s (bands at 6 k-points) to 5 s (bands at 47 k-points) on 4 vCPUs (AMD EPYC), summing to 12 s.", "Our DFT code, HSE06 single point with band energies (2 atoms, 5×5×5 k-mesh, bands at 2 k-points): 10 s on 16 vCPUs (Intel Xeon).", "Our DFT code, r²SCAN single point with band energies (2 atoms, 7×7×7 k-mesh, bands at 4 k-points): 4 s on 4 vCPUs (Intel Xeon).", "Our DFT code, r²SCAN DFPT Γ-point phonons, permittivity and Born charges with their ground state (2 atoms, 6×6×6 k-mesh, further k-points of its own for the field's response): 11 s on 4 vCPUs (Intel Xeon).", "pydefect, finite-size charge corrections, 8 runs: 2 s each on 4 vCPUs (AMD EPYC), summing to 16 s.", "Its runs, timed or not, include those on the perfect crystal, and any on an element, but not those behind its hull of competing phases."]}}